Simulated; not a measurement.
{"formula": "BaGaF5", "space_group": "P2_12_12_1", "property": "elastic stiffness", "method": {"name": "r²SCAN, from the stresses under strains of about 1% with the atoms relaxed, at 0 K", "program": "dft", "known_error": "In our tests of r²SCAN on semiconductors and insulators without moments, the bulk modulus was typically 6% from the measured one (167 crystals), and the shear modulus 4%, mostly too high (57)."}, "notes": ["The constants are the independent ones, in Voigt's notation, with x along a and y in the plane of a and b.", "The first three moduli are a polycrystal's, as Hill's means of Reuss's and Voigt's bounds, and they give the sound speeds and the Debye temperature. The hydrostatic bulk modulus is a single crystal's, in the limit of zero pressure. The minimum conductivity is Cahill's estimate of what vibrations alone would carry in the same solid fully disordered, at high temperature, and isn't the crystal's.", "An elastically stable crystal can still have unstable vibrations.", "The remaining notes are on the crystal's structure and ground state.", "The gap of a halide in r²SCAN is typically 25 to 35% too narrow, by our tests."], "caution": "The crystal's structure or ground state is in some doubt; see the notes after the results.", "values": {"bulk_modulus_GPa": 46.6, "shear_modulus_GPa": 26.1, "young_modulus_GPa": 66.0, "poisson_ratio": 0.26, "elastically_stable": true, "elastic_constants_GPa": {"C11": 50.9, "C12": 37.4, "C13": 22.3, "C22": 79.4, "C23": 36.1, "C33": 125, "C44": 24.7, "C55": 24.5, "C66": 40.3}, "density_g_per_cm3": 5.14, "hydrostatic_bulk_modulus_GPa": 43.5, "bulk_modulus_bounds_GPa": [43.5, 49.6], "shear_modulus_bounds_GPa": [23.7, 28.5], "universal_anisotropy_index": 1.2, "bulk_over_shear_modulus": 1.78, "young_moduli_along_x_y_z_GPa": [33.0, 48.5, 108], "linear_compressibilities_along_x_y_z_per_TPa": [15.2, 3.48, 4.29], "longitudinal_sound_speed_km_per_s": 3.98, "transverse_sound_speed_km_per_s": 2.25, "mean_sound_speed_km_per_s": 2.51, "debye_temperature_K": 310, "minimum_lattice_thermal_conductivity_W_per_m_K": 0.82}, "structure": {"cell": {"a": 4.93, "b": 5.679, "c": 13.933}, "sites": [["Ba", "4a", 0.2243, 0.1561, 0.1586], ["Ga", "4a", 0.1802, 0.1428, 0.4152], ["F", "4a", 0.0158, 0.8619, 0.002], ["F", "4a", 0.0356, 0.8945, 0.4846], ["F", "4a", 0.1189, 0.648, 0.1701], ["F", "4a", 0.1612, 0.0731, 0.8295], ["F", "4a", 0.1905, 0.6018, 0.8447]], "relaxed_in": "r²SCAN", "starting_structure": "a measured one from the Crystallography Open Database"}, "ground_state": {"method": "r²SCAN", "program": "dft", "energy_above_hull_meV_per_atom": 0, "magnetic_order": "none"}, "notes_on_the_results": {"notes": ["The remaining notes are on the crystal's structure and ground state.", "Learned potentials relaxed some other structures of this formula and put them higher, and DFT didn't calculate them, so one may still be lower."]}, "run_times": {"this_property": ["r²SCAN relaxation in a fixed cell for the elastic constants, 7 runs (28 atoms, 60 k-points): from 36 s (4 steps) to 68 s (5 steps) on 16 vCPUs, summing to 5.8 min."]}}